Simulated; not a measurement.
{"formula": "YVO4", "space_group": "I4_1/amd", "property": "a calculation that gave no result", "of": {"calculation": "a search for hops corrected by DFT", "settings": {"ion": "Y", "by": "interstitial", "directions": 1}}, "method": {"name": "a search for hops corrected by DFT, for the crystal as relaxed in r²SCAN", "program": "UPET 0.3.1, and the DFT code"}, "notes": ["The remaining notes are on the crystal's structure and ground state.", "In our tests on thirteen oxides of pentavalent V, the gap in r²SCAN was from 13% narrower than the measured one to 30% wider, and more often wider."], "caution": "The crystal's structure or ground state is in some doubt; see the notes after the results.", "structure": {"origin_choice": 2, "cell": {"a": 7.129, "c": 6.284}, "sites": [["Y", "4a", 0, 0.75, 0.125], ["V", "4b", 0, 0.25, 0.375], ["O", "16h", 0, 0.066, 0.2014]], "relaxed_in": "r²SCAN", "starting_structure": "a measured one from the Crystallography Open Database"}, "ground_state": {"method": "r²SCAN", "program": "dft", "energy_above_hull_meV_per_atom": 0, "magnetic_order": "none"}, "notes_on_the_results": {"notes": ["No barrier is given for interstitial Y, since what the learned potential takes for a saddle is, in DFT, lower than the place that it leads from, so the true saddle wasn't found. The search ran in the learned potential PET-OMat, in a supercell of 48 atoms that repeats every 9.5 Å, with the crystal's lattice held. The interstitial is made by adding Y³⁺, against a uniform background charge. A real interstitial may take a lower charge than that. As the potential relaxes it in this supercell, without DFT, the interstitial is at (0.21, 0.00, 0.50), with 6 O at 2.15 to 2.27 Å and 2 V at 2.79 Å. Energies are counted from the interstitial's lowest form, and the potential's values, in the same supercell, are in brackets. Those, and the lengths of the hops, come from structures that the potential relaxed and DFT didn't. The hop calculated in r²SCAN is one of 1.63 Å, with its saddle at −0.06 eV (0.53). The potential's own energies, on structures that it relaxed and DFT didn't, give 0.53 eV in this supercell. Taken as they stand, DFT's give a path along c at 0.06 eV above the saddle that has sunk lowest. That figure fails a check, so it may be far off, and doesn't count as a value. Within one search, any second potential only recalculates the energies, with no atom moved, and its figures aren't given here.", "The remaining notes are on the crystal's structure and ground state.", "Only estimates put some other structures of this formula higher, so one may still be lower. They rest on stored DFT results in the DFT code's r²SCAN and the DFT code's r²SCAN+rVV10, shifted by a fit to the scale of the DFT code's r²SCAN. Only the shift depends on structures that a learned potential relaxed."]}, "run_times": {"this_calculation": ["The learned potential PET-MAD, relaxations and nudged elastic bands for an interstitial's hops (49 atoms, at least 6 paths, minima and saddles relaxed again with 289 atoms): 46 min on 16 vCPUs (AMD EPYC).", "The learned potential PET-OMat, relaxations and nudged elastic bands for an interstitial's hops (49 atoms, at least 6 paths, minima and saddles relaxed again with 289 atoms): 31 min on 16 vCPUs (AMD EPYC).", "The learned potential PET-OMat, finite-difference Hessian to precondition DFT's steps, 2 runs (49 atoms): 18 to 21 s each on 4 vCPUs (Intel Xeon).", "r²SCAN single point, 11 runs (49 atoms, 1 k-point, charged cell): 13 to 20 s each on 4 vCPUs (AMD EPYC), summing to 2.9 min.", "Together these used 21 vCPU-hours."]}}